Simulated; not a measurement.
{"formula": "TiS2I2", "space_group": "C2/m", "property": "Bader charges", "method": {"name": "r²SCAN+rVV10, with Bader's analysis of the density", "program": "our DFT code", "known_error": "In our tests on over 100 crystals, our DFT code's and VASP's mean charges of an element differed by 0.01 e in the median, and by about 0.3 e at most, in perchlorates, where our DFT code's match a calculation with all the electrons."}, "notes": ["A Bader charge is not an oxidation state: in a salt it's usually smaller, and in an alloy it also counts how the atoms share the space.", "Our own script averages the atoms' charges, and gives any maximum of the density on a bond between two like atoms of a non-metal or metalloid to those atoms.", "The values leave out spin–orbit coupling.", "The remaining notes are on the crystal's structure and ground state.", "With spin–orbit coupling a gap in r²SCAN+rVV10 is usually too narrow, so it needn't be nearer the real one than the gap without."], "caution": "The crystal's structure or ground state is in some doubt; see the notes after the results.", "structure": {"cell": {"a": 7.108, "b": 11.816, "c": 7.342, "beta": 110.61}, "sites": [["Ti", "4g", 0, 0.1328, 0], ["S", "4i", 0.1159, 0, 0.2809], ["S", "4i", 0.2832, 0, 0.1065], ["I", "8j", 0.2564, 0.2991, 0.2394]], "relaxed_in": "r²SCAN+rVV10", "starting_structure": "a calculated one, made by putting other elements into a structure from the Materials Project or the Crystallography Open Database and relaxing it with the learned potential PET-OMat"}, "values": {"mean_charges_e": {"Ti": 1.7, "S": -0.4, "I": -0.45}, "mean_basin_volumes_Å3": {"Ti": 9.7, "S": 25.0, "I": 40.8}}, "ground_state": {"method": "r²SCAN+rVV10", "program": "our DFT code", "energy_above_hull_meV_per_atom": 34, "magnetic_order": "none"}, "notes_on_the_results": {"notes": ["The basins leave out 2% of the cell, where the density is under 0.001 electrons per bohr³.", "The remaining notes are on the crystal's structure and ground state.", "At its size, the gap in r²SCAN+rVV10 is typically 20 to 40% too narrow, by our tests, and can be under half the real one."]}, "run_times": {"this_property": ["Our DFT code, r²SCAN+rVV10 single point with Bader charges (10 atoms, 160 k-points): 18 s on 16 vCPUs (Intel Xeon)."]}}